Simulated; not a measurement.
{"formula": "Mg4MnPt5", "space_group": "P4/mmm", "property": "relaxed structure and formation energy", "method": {"name": "r²SCAN", "program": "our DFT code", "known_error": "On magnetic metals in our tests, it missed measured formation enthalpies by 0.08 eV per atom and volumes by 2% on average. Its competing phases and elements may have used any of our builds. Put on one zero, their energies agreed within 0.13 meV per atom in nine of ten, but about one magnetic run in fifty ended in another state."}, "notes": ["A learned potential took the relaxation's first steps, and DFT finished it. No distortion of lower symmetry was looked for, except any that an order of spins or orbitals brings, so the crystal may be unstable against one.", "The values with spin–orbit coupling rest on a further run, with no atom moved and the spins started along c. All the others leave it out. In our tests on six compounds, our DFT code and VASP differed by 0.01 eV per atom on average in the coupling's effect on the formation energy.", "The hull is built from a list of measured and predicted phases of these elements, in the same method. Most of those were relaxed by a learned potential and then loosely by DFT, which in a few left the potential's cell as it was.", "In our tests the cohesive energies of 22 transition metals missed by 0.4 eV per atom on average, and a compound carries its elements' errors in proportion.", "The states at the Fermi level are averaged over about 0.1 eV.", "A label such as Mg1 counts that element's sites, in the structure's order.", "The formation energy is relative to hcp Mg, antiferromagnetic δ-Mn (lower in r²SCAN than its usual form) and fcc Pt.", "Our list of phases has no other structure of this formula, so none was compared.", "r²SCAN can give a metal moments that are too large, or that the real one lacks, and can choose the wrong order."], "structure": {"cell": {"a": 2.944, "c": 17.693}, "sites": [["Mg", "2g", 0, 0, 0.1993], ["Mg", "2g", 0, 0, 0.3997], ["Mn", "1a", 0, 0, 0], ["Pt", "1d", 0.5, 0.5, 0.5], ["Pt", "2h", 0.5, 0.5, 0.0981], ["Pt", "2h", 0.5, 0.5, 0.2995]], "relaxed_in": "r²SCAN", "before_relaxation": {"source": "a calculated one from the Alexandria database", "space_group": "P4/mmm", "cell": {"a": 2.962, "c": 17.927}, "sites": [["Mg", "2g", 0, 0, 0.1987], ["Mg", "2g", 0, 0, 0.3997], ["Mn", "1a", 0, 0, 0], ["Pt", "1d", 0.5, 0.5, 0.5], ["Pt", "2h", 0.5, 0.5, 0.0963], ["Pt", "2h", 0.5, 0.5, 0.2991]]}}, "values": {"formation_energy_eV_per_atom": -0.872, "energy_above_hull_meV_per_atom": 10, "cohesive_energy_eV_per_atom": 4.72, "band_gap_eV": 0.0, "states_at_fermi_level_per_eV_per_atom": 0.22, "unenhanced_sommerfeld_coefficient_mJ_per_K2_per_mol_of_atoms": 0.51, "density_g_per_cm3": 12.21, "volume_Å3_per_atom": 15.33, "magnetic_order": "antiferromagnetic", "kind_of_order_is_decided_in_this_method": true, "net_moment_μB_per_formula_unit": 0.0, "formation_energy_with_spin_orbit_eV_per_atom": -0.835, "band_gap_with_spin_orbit_eV": 0.0, "states_at_fermi_level_with_spin_orbit_per_eV_per_atom": 0.23, "dimensions_of_bonding": 3, "is_polar": false, "nearest_neighbours_Å": {"Mn–Pt": 2.71, "Mg–Pt": 2.73}, "neighbours": {"Mg1": "8 Pt (4 at 2.73 and 4 at 2.75 Å) and 4 Mg at 2.94 Å [cuboctahedron]", "Mg2": "8 Pt (4 at 2.73 and 4 at 2.74 Å) and 4 Mg at 2.94 Å [cuboctahedron]", "Mn": "8 Pt at 2.71 Å and 4 Mn at 2.94 Å [cuboctahedron]", "Pt1": "8 Mg at 2.74 Å and 4 Pt at 2.94 Å [cuboctahedron]", "Pt2": "4 Mn at 2.71 Å, 4 Mg at 2.75 Å and 4 Pt at 2.94 Å [cuboctahedron]", "Pt3": "8 Mg at 2.73 Å and 4 Pt at 2.94 Å [cuboctahedron]"}, "shortest_distances_of_other_pairs_Å": {"Mg–Mn": 3.53}, "lowest_mixture_of_other_formulas": [{"formula": "MgPt", "space_group": "P4/mmm", "share_of_atoms": 0.8, "formation_energy_eV_per_atom": -0.912, "structure_is_by_analogy": true}, {"formula": "MnPt", "space_group": "P4/mmm", "share_of_atoms": 0.2, "formation_energy_eV_per_atom": -0.76, "structure_is_from": "the Materials Project"}], "energy_above_that_mixture_meV_per_atom": 10}, "notes_on_the_results": {"notes": ["Its electrons could fill whole bands, but these overlap the next by at least 1.82 eV."]}, "run_times": {"relaxation_and_ground_state": ["The learned potential PET-OMat, first guess at the structure, which DFT may not use (10 atoms): 8 s on 4 vCPUs (AMD EPYC).", "Our DFT code, r²SCAN single point, 7 runs (10 atoms, spin-polarised): from 10 s (64 k-points) to 30 s (576 k-points) on 4 vCPUs (AMD EPYC), summing to 2.2 min.", "Our DFT code, r²SCAN single point, 8 runs (spin-polarised): from 13 s (20 atoms, 196 k-points, light settings) to 59 s (40 atoms, 128 k-points, light settings) on 16 vCPUs, summing to 3.4 min.", "Our DFT code, r²SCAN relaxation, 4 runs (spin-polarised): from 16 s (10 atoms, 324 k-points, 5 steps) to 43 s (20 atoms, 243 k-points, 6 steps) on 16 vCPUs (AMD EPYC), summing to 1.9 min.", "Our DFT code, r²SCAN single point with band energies (20 atoms, 288 k-points, bands at 95 k-points, spin-polarised): 41 s on 16 vCPUs (AMD EPYC).", "Our DFT code, r²SCAN single point with density of states (20 atoms, 81 k-points, 648-point k-mesh for the density of states, spin-polarised): 25 s on 16 vCPUs (AMD EPYC).", "Our DFT code, r²SCAN+SOC single point with density of states (20 atoms, 81 k-points, 648-point k-mesh for the density of states): 75 s on 16 vCPUs (AMD EPYC).", "Together these used 2.2 vCPU-hours."]}}